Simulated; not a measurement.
{"formula": "KMnAlO4", "space_group": "P2/m", "property": "magnetocrystalline anisotropy and orbital moments", "method": {"name": "r²SCAN with spin–orbit coupling, in the projected form, by second variation", "program": "dft", "known_error": "On insulators with first-row d³ or high-spin d⁵ ions in our tests, it missed the measured anisotropy by up to 0.35 meV per magnetic atom. On eight of those in the DFT code, second variation missed by up to 0.13 meV, which was half of that crystal's measured value, and gave the wrong sign for one with a tiny anisotropy. r²SCAN has no unique form for spins that can tilt. On 60 random magnets with small cells, in the DFT code but with older PAW data and coarser k-meshes, the spin–orbit part in its multicollinear form, which we trust less, differed from the projected form's by a median of 21%, and had the other sign for 6. In the projected form, second variation came within 10% of self-consistent runs for 56 of the 58 of those that had both."}, "notes": ["Spin–orbit coupling is added to the collinear state by second variation. In r²SCAN the spin moments within atomic spheres are Mn ±2.55 μB. This calculation leaves out the U, so its moments and gap differ from the ground state's. Without spin–orbit coupling, and on a rough k-mesh, the gap is about 2.9 eV.", "The anisotropy is for 0 K, and includes the dipolar energy. We haven't tested the orbital moments against measurements.", "The remaining notes are on the crystal's structure and ground state.", "In our tests on oxides, the gap in r²SCAN with a U missed measured ones by 0.5 eV on average, and was about as often too wide as too narrow.", "r²SCAN+U can choose the wrong magnetic order, or give one to a crystal that really has none."], "caution": "Some of these results are doubtful; see the notes after them.", "structure": {"cell": {"a": 4.893, "b": 2.883, "c": 6.483, "beta": 105.81}, "sites": [["K", "1a", 0, 0, 0], ["Mn", "1f", 0, 0.5, 0.5], ["Al", "1g", 0.5, 0, 0.5], ["O", "2m", 0.2213, 0, 0.6571], ["O", "2n", 0.2774, 0.5, 0.3445]], "relaxed_in": "r²SCAN+U (U = 1.7 eV on Mn)", "starting_structure": "a calculated one, made by putting other elements into a structure from the Materials Project or the Crystallography Open Database and relaxing it with the learned potential PET-OMat"}, "values": {"anisotropy_constant_MJ_per_m3": 0.16, "anisotropy_energy_meV_per_magnetic_atom": 0.09, "easy_axis": "[0.32 0 1]", "hard_axis": "[1 0 0.02]", "direction_is_clear_of_the_known_error": false, "orbital_moments_μB": {"spins along [0.32 0 1]": {"Mn": -0.014}, "spins along b": {"Mn": -0.01}}}, "ground_state": {"method": "r²SCAN+U", "program": "dft", "energy_above_hull_meV_per_atom": 10, "magnetic_order": "antiferromagnetic"}, "notes_on_the_results": {"notes": ["In the calculated order, spins are parallel out to 2.88 Å, and opposed in all of the Mn–Mn pairs at 4.89 Å and in all at 5.68 Å. The real crystal's pattern can be another.", "The easiest direction comes out as [0.32 0 1]. Spins along b cost 0.090 meV per magnetic atom more, and along [1 0 0.02], the hardest, 0.129. The barrier between the first two is K = 0.164 MJ/m³. In our tests on insulators semilocal functionals have missed by as much as this K, so which direction is easiest is in some doubt.", "In meV per magnetic atom, the energy along b less that along [0.32 0 1] is made of +0.150 from spin–orbit coupling in second variation and −0.060 from the dipolar fields between the atoms (without a sample's shape). Half the change in each element's spin–orbit energy is K −0.001, Mn +0.147, Al +0.000, O +0.005. That splits what two elements cause together equally between them, and would add up to the first part if second order were exact.", "Orbital moments are means over a site's atoms, projected on orthogonalised (Löwdin) atomic orbitals, in second variation, and positive where parallel to the atom's spin.", "The dipolar part is summed over the spin density of the run without spin–orbit coupling. It leaves out each atom's field on itself, taking an atom to be all the points that lie nearest to it. With touching spheres as the atoms, it would be −0.053 meV per magnetic atom, in place of −0.060.", "In its projected form, r²SCAN sees the spin density only along the direction that is being tested, so a tilt of the spins away from that direction has no exchange field.", "The finest k-mesh has 560 points, with a smearing of 0.05 eV. The directions are compared by their free energies at that smearing. The PAW data and the cutoff, of 594 eV, are the defaults of the DFT code.", "The remaining notes are on the crystal's structure and ground state.", "The crystal's relaxation began in space group P-1 with 7 atoms in the primitive cell, and ended within 0.03 Å of the higher symmetry of space group P2/m."]}, "run_times": {"this_property": ["r²SCAN single point (14 atoms, 70 k-points, spin-polarised): 9 s on 4 vCPUs (AMD EPYC).", "NumPy and SciPy, dipolar sum over the spin density: 4 s on 4 vCPUs (AMD EPYC).", "r²SCAN single point with force-theorem magnetic anisotropy, continued from the converged state, 2 runs (14 atoms, 70 k-points, spin-polarised): 30 s and 1.8 min (560-point k-mesh for the non-self-consistent bands) on 4 vCPUs (AMD EPYC).", "Together these used 10 vCPU-minutes."]}}